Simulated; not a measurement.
{"formula": "Ag3InSn2", "space_group": "Cmcm", "property": "plasma frequency and Fermi velocity", "method": {"name": "r²SCAN", "program": "The DFT code and BoltzTraP2 26.3.1", "known_error": "In our tests on 28 metals, its plasma frequencies missed the measured ones by 13% in the median and were mostly too high, most of all in the magnets Fe and FeSn, at 1.7 and 2.6 times the measured."}, "notes": ["BoltzTraP2 interpolated the bands from 6540 irreducible k-points. The sums over the Fermi surface are at 300 K, without spin–orbit coupling. The plasma frequency is Drude's, unscreened. All electrons are taken to have one mean free path λ, which isn't calculated. Correlations that make electrons heavier are left out.", "The remaining notes are on the crystal's structure and ground state.", "r²SCAN puts grey tin, the reference for Sn, about 0.1 eV per atom too far below white tin, the metal (against the real difference in Mehl et al., arXiv:2010.07168). So a metal's formation energy can be about 0.1 eV too high for each Sn atom, as our fit to measured intermetallics also finds, with a wide scatter. That changes its energy above the hull only where elemental Sn is a competing phase."], "values": {"plasma_frequency_eV": 5.98, "rms_fermi_velocity_1e5_m_per_s": 10.2, "resistivity_times_mean_free_path_1e-16_ohm_m2": 14.9, "lowest_plasma_frequency_eV": 5.84, "highest_plasma_frequency_eV": 6.1, "resistivity_times_mean_free_path_along_best_axis_1e-16_ohm_m2": 14.1, "resistivity_times_mean_free_path_along_worst_axis_1e-16_ohm_m2": 15.2}, "structure": {"cell": {"a": 11.33, "b": 8.433, "c": 5.647}, "sites": [["Ag", "4a", 0, 0, 0], ["Ag", "8e", 0.3361, 0, 0], ["In", "4c", 0, 0.294, 0.25], ["Sn", "8g", 0.1673, 0.798, 0.25]], "relaxed_in": "r²SCAN", "starting_structure": "a calculated one from the Alexandria database"}, "ground_state": {"method": "r²SCAN", "program": "dft", "energy_above_hull_meV_per_atom": 96, "magnetic_order": "none"}, "notes_on_the_results": {"notes": ["The plasma frequency is 6.10 eV along c, 5.99 along a and 5.84 along b, with a root mean square of 5.98. On their own k-mesh, these sums have 0.30 states per eV and atom at the Fermi level.", "The resistivity times λ is 14.1 × 10⁻¹⁶ Ω m² along c, 15.2 along a and 15.2 along b, with a harmonic mean of 14.9."]}, "run_times": {"this_property": ["r²SCAN single point with band energies, 19 runs (12 atoms, 192 k-points): from 13 s (bands at 58 k-points) to 64 s (bands at 320 k-points) on 16 vCPUs, summing to 12 min.", "BoltzTraP2, band interpolation and Boltzmann transport, 5 runs (12 atoms): from 9 s (6 bands, 58 irreducible k-points) to 35 s (7 bands, 2,385 irreducible k-points) on 4 vCPUs (Intel Xeon), summing to 82 s.", "BoltzTraP2, band interpolation and Boltzmann transport (12 atoms, 7 bands, 6,540 irreducible k-points): 2.6 min on 32 vCPUs (AMD EPYC).", "Together these used 4.6 vCPU-hours."]}}